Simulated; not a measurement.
{"formula": "Er(OH)2Cl", "space_group": "P2_1/m", "property": "infrared spectrum", "method": {"name": "r²SCAN+rVV10, from the harmonic vibrations at Γ and the Born charges, with the response to a field in r²SCAN", "program": "our DFT code", "known_error": "In our tests of r²SCAN on 200 measured infrared and Raman lines of 41 crystals, half of the frequencies were within 1.6% and nine in ten within 7%, soft ones worst, but no intensity was compared with a measurement; none of those tests used our PAW files with 4f in the core."}, "notes": ["By symmetry, the optical modes are 12Ag + 6Bg, seen in Raman spectra alone; and 5Au + 10Bu, seen in infrared spectra alone.", "Only a few kinds of bond are examined in naming a mode's motion, so it may also stretch others.", "The lines are at their harmonic, transverse frequencies. Stability away from Γ wasn't calculated. Intensities are areas, averaged over directions and for a mole of the formula as it's written. A relative one has the largest as 100, and is null where symmetry forbids the line. Brackets give the direction of the field that is absorbed. Only the main shares of the kinetic energy are given.", "Harmonic stretches of bonds to H lie several per cent above the real ones.", "The remaining notes are on the crystal's structure and ground state.", "Er is calculated as trivalent, with its 4f electrons held in the core, so their moment and levels are left out. Its PAW file is pslibrary's, regenerated with an added f projector that was set by agreement with VASP.", "The gap in r²SCAN+rVV10 is usually too narrow, but the 4f levels that are left out, above all Pr's and Tb's, can really lie inside a wide gap, and make the real one narrower still."], "values": {"infrared_active_lines": 15, "strongest_line_cm-1": 3692, "its_intensity_km_per_mol": 849, "total_intensity_km_per_mol": 3031, "highest_polar_longitudinal_frequency_cm-1": 3717, "lines": [{"frequency_cm-1": 106, "symmetry": "Ag", "relative_intensity": null, "raman_active": true, "kinetic_energy": "Er 90%"}, {"frequency_cm-1": 109, "symmetry": "Bg", "relative_intensity": null, "raman_active": true, "kinetic_energy": "Er 91%"}, {"frequency_cm-1": 112, "symmetry": "Bu (⊥ b)", "relative_intensity": 7, "raman_active": false, "kinetic_energy": "Cl 82%, Er 16%"}, {"frequency_cm-1": 135, "symmetry": "Au (∥ b)", "relative_intensity": 13, "raman_active": false, "kinetic_energy": "Cl 84%, Er 16%"}, {"frequency_cm-1": 150, "symmetry": "Bg", "relative_intensity": null, "raman_active": true, "kinetic_energy": "Cl 91%"}, {"frequency_cm-1": 156, "symmetry": "Ag", "relative_intensity": null, "raman_active": true, "kinetic_energy": "Cl 79%, Er 19%"}, {"frequency_cm-1": 166, "symmetry": "Ag", "relative_intensity": null, "raman_active": true, "kinetic_energy": "Er 72%, Cl 21%"}, {"frequency_cm-1": 189, "symmetry": "Bu (⊥ b)", "relative_intensity": 18, "raman_active": false, "kinetic_energy": "Cl 77%, Er 19%"}, {"frequency_cm-1": 207, "symmetry": "Ag", "relative_intensity": null, "raman_active": true, "kinetic_energy": "Cl 84%"}, {"frequency_cm-1": 279, "symmetry": "Au (∥ b)", "relative_intensity": 26, "raman_active": false, "kinetic_energy": "O 82%", "motion": "shifts OH groups"}, {"frequency_cm-1": 295, "symmetry": "Bu (⊥ b)", "relative_intensity": 23, "raman_active": false, "kinetic_energy": "O 83%", "motion": "shifts OH groups"}, {"frequency_cm-1": 323, "symmetry": "Ag", "relative_intensity": null, "raman_active": true, "kinetic_energy": "O 82%", "motion": "shifts OH groups"}, {"frequency_cm-1": 328, "symmetry": "Au (∥ b)", "relative_intensity": 5, "raman_active": false, "kinetic_energy": "O 93%", "motion": "shifts OH groups"}, {"frequency_cm-1": 334, "symmetry": "Bg", "relative_intensity": null, "raman_active": true, "kinetic_energy": "O 98%", "motion": "shifts OH groups"}, {"frequency_cm-1": 364, "symmetry": "Bu (⊥ b)", "relative_intensity": 9, "raman_active": false, "kinetic_energy": "O 85%", "motion": "shifts OH groups"}, {"frequency_cm-1": 379, "symmetry": "Bg", "relative_intensity": null, "raman_active": true, "kinetic_energy": "O 97%", "motion": "shifts OH groups"}, {"frequency_cm-1": 396, "symmetry": "Ag", "relative_intensity": null, "raman_active": true, "kinetic_energy": "O 94%", "motion": "shifts OH groups"}, {"frequency_cm-1": 404, "symmetry": "Bu (⊥ b)", "relative_intensity": 8, "raman_active": false, "kinetic_energy": "O 83%", "motion": "shifts OH groups"}, {"frequency_cm-1": 432, "symmetry": "Ag", "relative_intensity": null, "raman_active": true, "kinetic_energy": "O 92%", "motion": "shifts OH groups"}, {"frequency_cm-1": 452, "symmetry": "Ag", "relative_intensity": null, "raman_active": true, "kinetic_energy": "O 92%", "motion": "shifts OH groups"}, {"frequency_cm-1": 480, "symmetry": "Bu (⊥ b)", "relative_intensity": 6, "raman_active": false, "kinetic_energy": "O 88%", "motion": "shifts OH groups"}, {"frequency_cm-1": 585, "symmetry": "Au (∥ b)", "relative_intensity": 71, "raman_active": false, "kinetic_energy": "H 94%", "motion": "turns OH groups"}, {"frequency_cm-1": 617, "symmetry": "Bg", "relative_intensity": null, "raman_active": true, "kinetic_energy": "H 99%", "motion": "turns OH groups"}, {"frequency_cm-1": 739, "symmetry": "Ag", "relative_intensity": null, "raman_active": true, "kinetic_energy": "H 95%", "motion": "turns OH groups"}, {"frequency_cm-1": 743, "symmetry": "Au (∥ b)", "relative_intensity": 0, "raman_active": false, "kinetic_energy": "H 95%", "motion": "turns OH groups"}, {"frequency_cm-1": 745, "symmetry": "Bu (⊥ b)", "relative_intensity": 49, "raman_active": false, "kinetic_energy": "H 90%", "motion": "turns OH groups"}, {"frequency_cm-1": 754, "symmetry": "Bg", "relative_intensity": null, "raman_active": true, "kinetic_energy": "H 98%", "motion": "turns OH groups"}, {"frequency_cm-1": 816, "symmetry": "Bu (⊥ b)", "relative_intensity": 8, "raman_active": false, "kinetic_energy": "H 92%", "motion": "turns OH groups"}, {"frequency_cm-1": 841, "symmetry": "Ag", "relative_intensity": null, "raman_active": true, "kinetic_energy": "H 91%", "motion": "turns OH groups"}, {"frequency_cm-1": 3678, "symmetry": "Ag", "relative_intensity": null, "raman_active": true, "kinetic_energy": "H 94%", "motion": "stretches O–H"}, {"frequency_cm-1": 3678, "symmetry": "Bu (⊥ b)", "relative_intensity": 14, "raman_active": false, "kinetic_energy": "H 94%", "motion": "stretches O–H"}, {"frequency_cm-1": 3692, "symmetry": "Bu (⊥ b)", "relative_intensity": 100, "raman_active": false, "kinetic_energy": "H 94%", "motion": "stretches O–H"}, {"frequency_cm-1": 3695, "symmetry": "Ag", "relative_intensity": null, "raman_active": true, "kinetic_energy": "H 94%", "motion": "stretches O–H"}]}, "structure": {"cell": {"a": 6.113, "b": 3.544, "c": 6.541, "beta": 106.14}, "sites": [["Er", "2e", 0.2162, 0.25, 0.3892], ["O", "2e", 0.0476, 0.25, 0.6609], ["O", "2e", 0.6044, 0.25, 0.4085], ["H", "2e", 0.1425, 0.25, 0.8067], ["H", "2e", 0.6247, 0.25, 0.2668], ["Cl", "2e", 0.7298, 0.25, 0.9275]], "relaxed_in": "r²SCAN+rVV10", "starting_structure": "a measured one from the Crystallography Open Database"}, "ground_state": {"method": "r²SCAN+rVV10", "program": "our DFT code", "energy_above_hull_meV_per_atom": 0, "magnetic_order_without_4f_moments": "none"}, "notes_on_the_results": {"notes": ["The Born charges, as means over directions and each element's atoms, are 3.69 for Er, −1.72 for O, 0.50 for H and −1.25 for Cl. A line's dipole needn't follow from the mean Born charges, since their principal values run from −2.02 to −1.35 for O and from −1.56 to −0.85 for Cl."]}, "run_times": {"this_property": ["Our DFT code, r²SCAN+rVV10 finite-difference Γ-point phonons with their ground state (12 atoms, 72 k-points): 4.5 min on 16 vCPUs (AMD EPYC).", "Our DFT code, r²SCAN DFPT permittivity and Born charges with their ground state (12 atoms, 72 k-points, 288-point k-mesh for the field's response in a reduced basis, 576-point k-mesh for the sum of the electric susceptibility): 57 s on 16 vCPUs (AMD EPYC).", "Together these used 86 vCPU-minutes."]}}